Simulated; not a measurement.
{"fragment": "C2H2", "formula": "C2H2", "face": "RhAl(110)", "about": "Part of a network of reactions for the thermal atomic layer deposition of RhAl on itself. The slab was cut from the crystal at rev-vdW-DF2's lattice (a = 2.990 Å), and is 6.4 Å thick, with its lowest 50% of atoms held and Al and Rh outermost. In rev-vdW-DF2 it had the lowest surface energy of 8 endings of 5 low-index faces that aren't polar, each in its smallest cell, at chemical potentials midway between those of the film's equilibria with its two neighbouring solids. In rev-vdW-DF2's tests of this slab with Cl, CO and an adatom, a finer k-mesh than the energies' moved an energy of adsorption by up to 0.04 eV (2.3%), a wider cell (where the site was the same) by 0.009 eV (0.5%), and more held layers by 0.06 eV (3.7%), where the percentages are of those energies' mean size.", "method": "Plane-wave PAW DFT. rev-vdW-DF2 made the structures and vibrations, from starts that learned potentials proposed, and r²SCAN+rVV10, optB88-vdW and RPBE are single points on those structures. optB88-vdW is close kin to rev-vdW-DF2, so their agreement shows little, and RPBE has no dispersion, so it binds large fragments too weakly. A star marks what is adsorbed. Each fragment is alone in its cell on a clean face, where a film that grows is crowded and rough. Energies are electronic, with no zero-point energy unless they say so. The slab is Al32Rh32, with its lowest 32 atoms held, in a cell of 1.01 nm² by 22.5 Å, with a dipole correction. Its k-mesh is 2×2 shifted for structures and 3×3 for energies, which are extrapolated from a Gaussian smearing of 0.2 eV. Each energy had a search for lower electronic states. rev-vdW-DF2's also tested for a magnet, and the other methods have spin only where it found one. Free molecules and solids were relaxed in rev-vdW-DF2 too, in cells and meshes of their own, and each method has one cutoff for them and the slab. Atoms count as bonded within 1.22 times the sum of their covalent radii plus 0.1 Å, and hollows of different stacking aren't told apart. Wavenumbers are with the slab held still, so by the reduced mass the stretch of a bond to one of its atoms is too low, by up to about half where that atom is much the lighter.", "search": "The learned potential PET-MAD relaxed 40 starts, which were made by docking it at random sites. It then tried 16 changes to the lowest. Another learned potential relaxed 96 more starts. DFT relaxed 2 of the proposed structures.", "known_errors": ["Against 9 binding energies of H, O and small molecules on Ru, Rh and Ir, derived from measurements, the mean absolute error was 0.33 eV (29% of the mean size) in rev-vdW-DF2, 0.49 (43%) in r²SCAN+rVV10, 0.33 (29%) in optB88-vdW and 0.29 (25%) in RPBE. In rev-vdW-DF2, all of them were too strong. RPBE's error is mostly that of NH₃ and two alkanes, which it binds too weakly or not at all. In rev-vdW-DF2, 7 differences between them of over 0.2 eV (0.61 on average) were 25% off, and 100% had the right sign. So rev-vdW-DF2 missed our pass mark (0.2 eV and 25%, with differences under 50% off and 85% right in sign). Trends between faces are barely tested. No measured case had a halogen, a precursor or a large ligand, or was on Mo or a compound.", "A random 75 early fragments were searched again, about three times as hard and from another seed. In rev-vdW-DF2 that found a state over 0.1 eV lower (3% of a mean formation energy) in 6 of them, by at most 0.8 eV. The larger ones among them had had about 50 to 65 starts on PET-MAD, where later ones have 112."], "adsorption_energy_eV": {"reaction": "C2H2(g) → C2H2*", "rev-vdW-DF2": -2.38, "r²SCAN+rVV10": -2.67, "optB88-vdW": -2.25, "RPBE": -1.7, "range": "0.97 eV, 43% of their mean size (0.42 eV without RPBE)", "signs": "agree"}, "formation_energy_eV": {"reaction": "2 CH4(g) → C2H2* + 3 H2(g)", "rev-vdW-DF2": 2.13, "r²SCAN+rVV10": 2.24, "optB88-vdW": 2.18, "RPBE": 2.83, "range": "0.70 eV, 30% of their mean size (0.11 eV without RPBE)", "signs": "agree"}, "desorption": {"about": "Whole, by detailed balance with an ideal gas, assuming that every collision sticks with no barrier, on 15 sites a nm². It may react sooner. The adsorbate's atoms vibrate harmonically on a rigid slab, with imaginary modes and those under 50 cm⁻¹ raised to that, which understates the entropy of what is loosely bound.", "°C": [200, 300, 400], "rev-vdW-DF2_zero_point_change_on_adsorbing_eV": 0.09, "free_energy_of_adsorption_at_10_Pa_eV": {"rev-vdW-DF2": [-1.12, -0.86, -0.6], "r²SCAN+rVV10": [-1.41, -1.15, -0.9], "optB88-vdW": [-0.99, -0.73, -0.47], "RPBE": [-0.44, -0.18, 0.07]}, "log10_rate_constant_per_s": {"rev-vdW-DF2": [-7.7, -3.4, -0.4], "r²SCAN+rVV10": [-10.8, -6.0, -2.6], "optB88-vdW": [-6.3, -2.3, 0.6], "RPBE": [-0.5, 2.5, 4.7], "range": [10.3, 8.5, 7.3], "range_without_RPBE": [4.5, 3.7, 3.2]}}, "in_rev-vdW-DF2": {"bonded": "C to 2 Al and 1 Rh (×2)", "bonds_to_the_slab_Å": {"C1–Rh(s)": [2.11], "C1–Al(s)": [2.24, 2.24], "C3–Rh(s)": [2.11], "C3–Al(s)": [2.24, 2.24]}, "own_bonds_Å": {"C1–H2": 1.1, "C1–C3": 1.4, "C3–H4": 1.1}, "bader_charge_e": -1.12, "bader_charges_e": {"C1": -0.62, "H2": 0.06, "C3": -0.62, "H4": 0.06}, "work_function_eV": {"clean": 5.05, "with_it": 4.62}, "d_band_centre_of_the_bonded_atoms_when_clean_eV": -1.61, "largest_move_of_a_slab_atom_Å": 0.07, "wavenumbers_cm-1": "229 284 311 396 551 710 926 1012 1167 1234 2993 3011", "poses_and_their_eV_above_it_on_the_structures_mesh": [["C to 2 Al and 1 Rh (×2)", 0.0], ["C to 1 Al and 2 Rh (×2)", 0.26]], "structure_Å": "C1 0.00 0.00 1.42; H2 -0.41 0.29 2.39; C3 1.15 -0.81 1.42; H4 1.55 -1.10 2.40; Al(s) 1.47 0.87 -0.03; Al(s) -0.33 -1.68 -0.04; Rh(s) -1.16 0.82 -0.14; Rh(s) 2.30 -1.63 -0.14"}, "run_times": ["a search for a fragment's poses with the learned potential PET-MAD (68 atoms): 132 s on 16 vCPUs (Intel Xeon).", "relaxations with a learned potential, and not DFT (68 atoms): 11 s on one shared H100.", "rev-vdW-DF2 relaxation of a slab, 3 runs (64 to 68 atoms): 21 to 85 s each on 16 vCPUs (AMD EPYC, Intel Xeon).", "rev-vdW-DF2 single point on a slab, with a search for lower electronic states, 3 runs (64 to 68 atoms): 12 to 139 s each on 16 vCPUs (AMD EPYC).", "r²SCAN+rVV10 single point on a slab, with a search for lower electronic states, 2 runs (64 to 68 atoms): 55 to 148 s each on 16 vCPUs (AMD EPYC, Intel Xeon).", "optB88-vdW single point on a slab, with a search for lower electronic states, 2 runs (64 to 68 atoms): 19 to 27 s each on 16 vCPUs (AMD EPYC).", "RPBE single point on a slab, with a search for lower electronic states, 2 runs (64 to 68 atoms): 16 s each on 16 vCPUs (AMD EPYC).", "rev-vdW-DF2 force constants of an adsorbate by finite differences in the DFT code (68 atoms): 524 s on 16 vCPUs (AMD EPYC)."]}